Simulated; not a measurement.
{"what": "Decomposition of CO2 in the gas", "formula": "CO2", "about": "The first step by which one uncharged molecule falls into two, in the gas, which competes with atomic layer deposition. Routes of several steps, chains of radicals, reactions between molecules and those on surfaces weren't searched, and any of them can be far faster. The molecule is a precursor, a co-reactant or a possible by-product of a cycle that deposits a conductor, and may never have been made. Formulas show which atoms are joined, and no multiple bonds.", "method": {"program": "The DFT code, in Gaussian basis sets, with all electrons and scalar relativity (X2C), but for the values that are marked as in plane waves.", "search": "The learned potential OrbMol-v2 searched each species' shapes, conformers and spins. It also ranked the breaking of every bond outside a ring, and the usual eliminations, in which an atom or group moves through a ring of up to six to another that then leaves. It sought the saddles of up to six with low products. DFT followed the loss of each ligand from a metal, and what the potential found likeliest of the rest. Retro-ene steps, those that break two bonds of a ring, and most within one alkyl group weren't searched.", "structures": "The lowest few forms of each low spin, and the saddles, were relaxed in PBE0-D3(BJ), which also gave the harmonic vibrations. That used x2c-TZVPPall on C and H, and the energies' basis on other atoms.", "energies": "Single points on those structures, each with a search for lower electronic states, in x2c-TZVPPall (quadruple zeta from K on) with added diffuse functions, and with no counterpoise correction. Open shells are unrestricted, and so is a singlet where that lowers it. Each species has the spin that is lowest in ωB97M-V, which is the main method, and a saddle has the molecule's. ωB97M(2) is a double hybrid, which can fail badly for a partly filled d shell.", "CCSD(T)": "On restricted Hartree–Fock orbitals, in x2c-TZVPPall, plus MP2's change on going to x2c-QZVPPall with added diffuse functions. Hf to Hg instead have cc-pwCVTZ-PP and cc-pwCVQZ-PP, with core potentials. The valence is correlated, with any shells just under it. It isn't extrapolated to a complete basis.", "plane_waves": "Four functionals that are used on metals' surfaces are shown for comparison, and enter no rate. They are PAW single points on the same structures and spins, with 10 Å or more between periodic images, and cutoffs centred on 510 or 570 eV. RPBE has no dispersion, and optB88-vdW is close kin to rev-vdW-DF2, so their agreement shows little.", "thermal_terms": "An ideal gas of rigid rotors with unscaled harmonic vibrations, in one conformer. The entropy of modes under about 100 cm⁻¹ is damped by Grimme's formula. All the methods share these terms, and the spin–orbit shift.", "charges_and_bond_orders": "Intrinsic charges come from the DFT code's own form of intrinsic atomic orbitals, and bond orders are Wiberg–Mayer indices in similar orbitals.", "rates": "A channel with a saddle has transition-state theory's rate, with no tunnelling. One without is a rough ceiling, as no path was calculated: the equilibrium constant, times the rate at which its products would rejoin at every collision of hard spheres 5 Å across. That ceiling and kT/h cap every channel. A barrier to rejoining, a change of spin or the need to line up can make the real rate lower by powers of ten. Each is then slowed to 100 Pa of N2 by Lindemann and Hinshelwood's formula, with strong collisions and harmonic states. They're forward rates alone, and an error of 10 kJ/mol changes one 8-fold at 300 °C. The shared entropies' error can be tenfold too, and isn't in the spread."}, "check_against_measurements": "On 36 measured main-group bond enthalpies (nearly all to H, halogens or alkyls, and none of them to Ga or In), ωB97M-V is off by a mean of 10 kJ/mol (3.1%), and passes the marks that were set beforehand. Those had too few cases like this molecule's fastest channel to check it. Against 5 measured rates of silanes' and aluminium alkyls' eliminations at high pressure, the rates were off by a mean factor of 18.1 in ωB97M-V, 19.8 in PBE0-D3(BJ) and 86.0 in r²SCAN-D4. As free-energy barriers, in ωB97M-V, 8 differences between them of over 0.2 eV (0.68 on average) were 29% off, and 100% had the right sign. So ωB97M-V missed our pass mark (tenfold, with differences under 50% off and 85% right in sign). No transition metal's rate was checked, nor the slowing at low pressure.", "searched": {"starts_of_the_molecule": 8, "channels_ranked_by_the_learned_potential": 1, "saddles_sought": 0, "saddles_that_it_found": 0}, "doubts": ["Some of these results are doubtful; see the notes after them."], "channels": [{"reaction": "CO2 → CO + O", "how": "a covalent bond breaks", "products_less_the_molecule": {"enthalpy_at_298_K_kJ_per_mol": {"ωB97M-V": 531.0, "PBE0-D3(BJ)": 557.3, "r²SCAN-D4": 570.4, "ωB97M(2)": 531.2, "CCSD(T)": 519.0}, "agreement": "They agree on its sign, and span 51 kJ/mol, or 10% of ωB97M-V's.", "the_same_in_plane_waves": {"rev-vdW-DF2": 592.2, "r²SCAN+rVV10": 572.3, "optB88-vdW": 577.4, "RPBE": 561.0}, "spin–orbit_shift_within_those_kJ_per_mol (only degenerate radicals' and atoms' first-order lowering)": -0.9, "PBE0-D3(BJ)_entropy_at_298_K_and_1_bar_J_per_mol_K": 145}, "spin": "Reaching the products' lowest spins needs a change of spin, whose crossing wasn't calculated.", "ceiling_on_the_forward_rate_at_300_°C": {"log10_per_s_in_100_Pa_of_N2": {"ωB97M-V": -37.5, "PBE0-D3(BJ)": -39.8, "r²SCAN-D4": -41.0, "ωB97M(2)": -37.5, "CCSD(T)": -36.4}, "in_ωB97M-V": {"at_high_pressure": {"log10_per_s": -30.7, "Arrhenius_energy_kJ_per_mol": 531, "log10_of_the_prefactor_per_s": 17.7}, "log10_of_the_share_of_10_Pa_of_this_reactant_that_this_step_alone_would_split_at_equilibrium": -18.4}}}], "these_channels_together": {"conditions": "10 Pa of the vapour in 100 Pa of N2. In ωB97M-V at 300 °C the fastest is CO2 → CO + O, which has only a ceiling. It's for single molecules, with no oligomer counted.", "fastest_of_them_at_300_°C": "the same in every method", "log10_of_the_ceiling_on_the_forward_rate_per_s": {"100 °C": {"ωB97M-V": -63.1, "PBE0-D3(BJ)": -66.7, "r²SCAN-D4": -68.5, "ωB97M(2)": -63.1, "CCSD(T)": -61.5}, "200 °C": {"ωB97M-V": -47.6, "PBE0-D3(BJ)": -50.4, "r²SCAN-D4": -51.8, "ωB97M(2)": -47.6, "CCSD(T)": -46.3}, "300 °C": {"ωB97M-V": -37.5, "PBE0-D3(BJ)": -39.8, "r²SCAN-D4": -41.0, "ωB97M(2)": -37.5, "CCSD(T)": -36.4}, "400 °C": {"ωB97M-V": -30.4, "PBE0-D3(BJ)": -32.4, "r²SCAN-D4": -33.4, "ωB97M(2)": -30.4, "CCSD(T)": -29.5}}, "spread_across_methods_in_powers_of_ten": {"100 °C": 7.1, "200 °C": 5.5, "300 °C": 4.6, "400 °C": 3.9}, "°C_at_which_the_ceiling_on_the_forward_rate_reaches_0.01_per_s": {"ωB97M-V": "over 800", "PBE0-D3(BJ)": "over 800", "r²SCAN-D4": "over 800", "ωB97M(2)": "over 800", "CCSD(T)": "over 800"}, "°C_at_which_CO2 → CO + O_alone_would_split_1%_of_10_Pa_of_its_reactant_at_equilibrium": {"ωB97M-V": "over 800", "PBE0-D3(BJ)": "over 800", "r²SCAN-D4": "over 800", "ωB97M(2)": "over 800", "CCSD(T)": "over 800"}}, "species": [{"species": "CO2", "spin_in_ωB97M-V": "singlet", "in_PBE0-D3(BJ)": {"bond_lengths_Å": {"C–O": [1.16]}, "dipole_moment_D": 0.0, "highest_filled_level_eV": -10.71, "orbital_gap_eV": 10.37, "zero_point_energy_kJ_per_mol": 31.2, "entropy_at_298_K_J_per_mol_K": 213, "atoms_Å": "O 0.000 0.000 0.000; C -0.022 -1.102 -0.351; O -0.045 -2.204 -0.701"}}, {"species": "CO", "spin_in_ωB97M-V": "singlet", "in_PBE0-D3(BJ)": {"bond_lengths_Å": {"C–O": [1.12]}, "atoms_Å": "C 0.000 0.000 0.000; O -1.112 0.001 -0.160"}}, {"species": "O", "spin_in_ωB97M-V": "triplet", "other_low_spins'_electronic_energies_over_it_kJ_per_mol": {"broken-symmetry singlet": {"ωB97M-V": 85.8, "PBE0-D3(BJ)": 72.3, "r²SCAN-D4": 61.5, "ωB97M(2)": 87.5}}}], "relaxed_again_in_plane_waves": {"method": "From the same search, relaxed in rev-vdW-DF2 with the spin held, and with vibrations by finite differences. Its entropy is harmonic, at 1 bar, with softer modes raised to 50 cm⁻¹.", "species": [{"species": "CO2", "in_rev-vdW-DF2": {"spin": "singlet", "entropy_at_298_K_J_per_mol_K": 214, "wavenumbers_cm⁻¹_(imaginary_as_negative)": "639 640 1320 2348"}}]}, "notes_on_the_results": {"doubts": ["The fastest channel, CO2 → CO + O, needs a change of spin, so its real rate may be lower by many powers of ten."]}, "run_times": ["search over shapes, conformers and spins, with the learned potential OrbMol-v2, 2 runs (2 to 3 atoms): 9 to 16 s each on 4 vCPUs (AMD EPYC, Intel Xeon).", "rev-vdW-DF2 relaxations and vibrations in plane waves, in the DFT code (3 atoms): 140 s on 8 vCPUs (AMD EPYC).", "single points in four functionals in plane waves, in the DFT code, 4 runs (1 to 3 atoms): 42 to 57 s each on 8 vCPUs (AMD EPYC).", "PBE0-D3(BJ) relaxations and vibrations, in the DFT code, 3 runs (1 to 3 atoms): 7 to 13 s each on 4 vCPUs (AMD EPYC).", "single points in four functionals, with PBE0's charges and bond orders, in the DFT code, 4 runs (1 to 3 atoms): 4 to 8 s each on 4 vCPUs (AMD EPYC).", "survey of the ways to fall apart, with the learned potential OrbMol-v2 (3 atoms): 19 s on 4 vCPUs (AMD EPYC).", "CCSD(T) in a triple-zeta basis, and MP2 in a quadruple-zeta one, in the DFT code, 3 runs (1 to 3 atoms): 3 to 4 s each on 4 vCPUs (AMD EPYC)."]}